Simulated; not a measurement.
{"fragment": "Me-amd", "formula": "C4H9N2", "abbreviations": {"Me-amd": "N,N'-dimethylacetamidinate, C4H9N2"}, "face": "RhAl(110)", "about": "Part of a network of reactions for the thermal atomic layer deposition of RhAl on itself. The slab was cut from the crystal at rev-vdW-DF2's lattice (a = 2.990 Å), and is 6.4 Å thick, with its lowest 50% of atoms held and Al and Rh outermost. In rev-vdW-DF2 it had the lowest surface energy of 8 endings of 5 low-index faces that aren't polar, each in its smallest cell, at chemical potentials midway between those of the film's equilibria with its two neighbouring solids. In rev-vdW-DF2's tests of this slab with Cl, CO and an adatom, a finer k-mesh than the energies' moved an energy of adsorption by up to 0.04 eV (2.3%), a wider cell (where the site was the same) by 0.009 eV (0.5%), and more held layers by 0.06 eV (3.7%), where the percentages are of those energies' mean size.", "method": "Plane-wave PAW DFT. rev-vdW-DF2 made the structures and vibrations, from starts that learned potentials proposed, and r²SCAN+rVV10, optB88-vdW and RPBE are single points on those structures. optB88-vdW is close kin to rev-vdW-DF2, so their agreement shows little, and RPBE has no dispersion, so it binds large fragments too weakly. A star marks what is adsorbed. Each fragment is alone in its cell on a clean face, where a film that grows is crowded and rough. Energies are electronic, with no zero-point energy unless they say so. The slab is Al32Rh32, with its lowest 32 atoms held, in a cell of 1.01 nm² by 25 Å, with a dipole correction. Its k-mesh is 2×2 shifted for structures and 3×3 for energies, which are extrapolated from a Gaussian smearing of 0.2 eV. Each energy had a search for lower electronic states. rev-vdW-DF2's also tested for a magnet, and the other methods have spin only where it found one. Free molecules and solids were relaxed in rev-vdW-DF2 too, in cells and meshes of their own, and each method has one cutoff for them and the slab. Atoms count as bonded within 1.22 times the sum of their covalent radii plus 0.1 Å, and hollows of different stacking aren't told apart. Wavenumbers are with the slab held still, so by the reduced mass the stretch of a bond to one of its atoms is too low, by up to about half where that atom is much the lighter.", "search": "The learned potential PET-MAD relaxed 112 starts, which were made by docking it at random sites. It then tried 96 changes to the lowest. Another learned potential relaxed 144 more starts. DFT relaxed 6 of the proposed structures.", "known_errors": ["Against 9 binding energies of H, O and small molecules on Ru, Rh and Ir, derived from measurements, the mean absolute error was 0.33 eV (29% of the mean size) in rev-vdW-DF2, 0.49 (43%) in r²SCAN+rVV10, 0.33 (29%) in optB88-vdW and 0.29 (25%) in RPBE. In rev-vdW-DF2, all of them were too strong. RPBE's error is mostly that of NH₃ and two alkanes, which it binds too weakly or not at all. In rev-vdW-DF2, 7 differences between them of over 0.2 eV (0.61 on average) were 25% off, and 100% had the right sign. So rev-vdW-DF2 missed our pass mark (0.2 eV and 25%, with differences under 50% off and 85% right in sign). Trends between faces are barely tested. No measured case had a halogen, a precursor or a large ligand, or was on Mo or a compound.", "A random 75 early fragments were searched again, about three times as hard and from another seed. In rev-vdW-DF2 that found a state over 0.1 eV lower (3% of a mean formation energy) in 6 of them, by at most 0.8 eV. The larger ones among them had had about 50 to 65 starts on PET-MAD, where later ones have 112."], "formation_energy_eV": {"reaction": "4 CH4(g) + 2 NH3(g) → Me-amd* + 6.5 H2(g)", "rev-vdW-DF2": 3.16, "r²SCAN+rVV10": 3.62, "optB88-vdW": 3.02, "RPBE": 5.15, "range": "2.13 eV, 57% of their mean size (0.60 eV without RPBE)", "signs": "agree"}, "in_rev-vdW-DF2": {"bonded": "N to 1 Al; N to 1 Rh", "bonds_to_the_slab_Å": {"N5–Al(s)": [1.93], "N11–Rh(s)": [2.14]}, "own_bonds_Å": {"C1–N5": 1.46, "N5–C6": 1.34, "C6–C7": 1.51, "C6–N11": 1.33, "N11–C12": 1.46}, "bader_charge_e": -0.65, "bader_charges_e": {"C1": 0.32, "N5": -1.35, "C6": 1.03, "C7": 0.02, "N11": -1.09, "C12": 0.32}, "work_function_eV": {"clean": 5.05, "with_it": 3.86}, "d_band_centre_of_the_bonded_atoms_when_clean_eV": -1.61, "largest_move_of_a_slab_atom_Å": 0.17, "poses_and_their_eV_above_it_on_the_structures_mesh": [["N to 1 Al; N to 1 Rh", 0.0], ["N to 1 Rh; N to 1 Al", 0.0], ["N to 1 Al and 1 Rh; N to 1 Al", 0.03], ["N to 1 Al; N to 1 Al and 1 Rh", 0.03]], "structure_Å": "C1 0.00 0.00 2.83; H2 -0.86 -0.38 3.42; H3 0.26 -0.79 2.10; H4 0.88 0.12 3.49; N5 -0.32 1.22 2.09; C6 -0.57 2.36 2.75; C7 -0.57 2.36 4.26; H8 -1.37 3.00 4.66; H9 0.39 2.72 4.66; H10 -0.74 1.35 4.65; N11 -0.81 3.48 2.07; C12 -0.89 4.75 2.79; H13 -0.54 4.69 3.83; H14 -0.25 5.49 2.27; H15 -1.92 5.14 2.78; Al(s) -0.16 1.15 0.17; Rh(s) -1.05 3.61 -0.06"}, "run_times": ["a search for a fragment's poses with the learned potential PET-MAD (79 atoms): 724 s on 16 vCPUs (Intel Xeon).", "relaxations with a learned potential, and not DFT (79 atoms): 26 s on one shared H100.", "rev-vdW-DF2 relaxation of a slab, 7 runs (64 to 79 atoms): 21 to 300 s each on 16 vCPUs (AMD EPYC, Intel Xeon).", "rev-vdW-DF2 single point on a slab, with a search for lower electronic states, 4 runs (64 to 79 atoms): 12 to 183 s each on 16 vCPUs (AMD EPYC).", "r²SCAN+rVV10 single point on a slab, with a search for lower electronic states, 2 runs (64 to 79 atoms): 72 to 113 s each on 16 vCPUs (AMD EPYC).", "optB88-vdW single point on a slab, with a search for lower electronic states, 2 runs (64 to 79 atoms): 21 to 107 s each on 16 vCPUs (AMD EPYC, Intel Xeon).", "RPBE single point on a slab, with a search for lower electronic states, 2 runs (64 to 79 atoms): 18 to 32 s each on 16 vCPUs (AMD EPYC).", "rev-vdW-DF2 force constants of an adsorbate by finite differences in the DFT code, 3 runs (79 atoms): 286 to 4,864 s each on 16 vCPUs (AMD EPYC, Intel Xeon)."]}